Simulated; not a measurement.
{"formula": "KAuS5", "space_group": "Ibam", "property": "relaxed structure and formation energy", "method": {"name": "r²SCAN", "program": "dft", "known_error": "On compounds other than oxides and halides in our tests, it missed measured formation enthalpies by 0.06 eV per atom and volumes by 1.6% on average. Its competing phases and elements may have used one too. Put on one zero, their energies agreed within 0.13 meV per atom in nine of ten, but about one magnetic run in fifty ended in another state."}, "notes": ["A learned potential took the relaxation's first steps, and DFT finished it. No distortion of lower symmetry was looked for, except any that an order of spins or orbitals brings, so the crystal may be unstable against one.", "The values with spin–orbit coupling rest on a further run, with no atom moved. All the others leave it out.", "The hull is built from a list of measured and predicted phases of these elements, in the same method. Most of those were relaxed by a learned potential and then loosely by DFT, which in a few left the potential's cell as it was.", "In our tests the cohesive energies of 22 transition metals missed by 0.4 eV per atom on average, and a compound carries its elements' errors in proportion.", "A label such as K1 counts that element's sites, in the structure's order.", "The formation energy is relative to bcc K, fcc Au and orthorhombic S₈.", "Our list of phases has no other structure of this formula, so none was compared.", "The gap in r²SCAN is typically 20 to 30% too narrow, by our tests."], "structure": {"cell": {"a": 8.463, "b": 10.869, "c": 15.601}, "sites": [["K", "4a", 0, 0, 0.25], ["K", "4d", 0.5, 0, 0], ["Au", "8g", 0, 0.3633, 0.25], ["S", "8j", 0.0669, 0.161, 0], ["S", "16k", 0.2006, 0.3608, 0.1493], ["S", "16k", 0.2086, 0.1795, 0.1072]], "relaxed_in": "r²SCAN", "before_relaxation": {"source": "a measured one from the Crystallography Open Database", "space_group": "Ibam", "cell": {"a": 8.293, "b": 10.746, "c": 15.449}, "sites": [["K", "4a", 0, 0, 0.25], ["K", "4d", 0.5, 0, 0], ["Au", "8g", 0, 0.3621, 0.25], ["S", "8j", 0.0567, 0.1629, 0], ["S", "16k", 0.2021, 0.36, 0.1479], ["S", "16k", 0.2051, 0.1763, 0.107]]}}, "values": {"formation_energy_eV_per_atom": -0.409, "energy_above_hull_meV_per_atom": 0, "cohesive_energy_eV_per_atom": 3.13, "band_gap_eV": 1.98, "gap_is_direct": false, "least_direct_gap_eV": 2.01, "density_g_per_cm3": 3.67, "volume_Å3_per_atom": 25.62, "magnetic_order": "none", "formation_energy_with_spin_orbit_eV_per_atom": -0.405, "band_gap_with_spin_orbit_eV": 1.92, "least_direct_gap_with_spin_orbit_eV": 1.96, "dimensions_of_bonding": 3, "is_polar": false, "nearest_neighbours_Å": {"S–S": 2.07, "Au–S": 2.31, "K–S": 3.26}, "neighbours": {"K1": "8 S (4 at 3.34 and 4 at 3.45 Å)", "K2": "10 S (4 at 3.26, 4 at 3.56 and 2 at 3.73 Å) [2 more S at 4.06 Å]", "Au": "2 S at 2.31 Å (179° apart) and 1 Au at 2.97 Å [2 more S at 3.36 Å]", "S1": "2 S at 2.07 Å (108° apart) and 1 K at 3.73 Å", "S2": "1 S at 2.08 Å, 1 Au at 2.31 Å (S–S–Au 104°) and 2 K at 3.26 and 3.34 Å", "S3": "2 S at 2.07 and 2.08 Å (109° apart) and 2 K at 3.45 and 3.56 Å"}, "shortest_distances_of_other_pairs_Å": {"K–Au": 3.95}, "lowest_mixture_of_other_formulas": [{"formula": "K3AuS13", "space_group": "P2/c", "share_of_atoms": 0.809, "formation_energy_eV_per_atom": -0.475, "structure_is_by_analogy": true}, {"formula": "AuS", "space_group": "C2/m", "share_of_atoms": 0.191, "formation_energy_eV_per_atom": -0.127, "structure_is_by_analogy": true}], "energy_above_that_mixture_meV_per_atom": 0}, "measured": ["Measured at an unlisted temperature: a = 8.293 Å, b = 10.746 Å and c = 15.449 Å (Zeitschrift für Kristallographie - New Crystal Structures 213, 18, 1998; COD 8103426). The relaxed volume is 4.2% larger. In the measured cell, the relaxed fractional coordinates put every atom within 0.09 Å of its measured place.", "Measured: volume 24.59 Å³/atom (diffraction)."], "notes_on_the_results": {"notes": ["No moments survive from a start with parallel spins.", "The band gap is indirect, from Γ to the zone-boundary point k = (0, 0, 1). The least direct gap lies at the zone-boundary point k = (0, 0, 1). Here k is in the reciprocal axes of the conventional cell."]}, "run_times": {"relaxation_and_ground_state": ["The learned potential PET-MAD, first guess at the structure, which DFT may not use (28 atoms): 13 s on 4 vCPUs (Intel Xeon).", "r²SCAN single point, 2 runs (28 atoms, 16 k-points): 28 s and 51 s (spin-polarised) on 4 vCPUs (AMD EPYC).", "r²SCAN single point (28 atoms, 72 k-points): 12 s on 16 vCPUs (AMD EPYC).", "r²SCAN relaxation (28 atoms, 16 k-points, 7 steps): 16 s on 16 vCPUs (AMD EPYC).", "r²SCAN single point with band energies, 2 runs (28 atoms, 16 k-points): 11 s (bands at 8 k-points) and 16 s (bands at 37 k-points) on 16 vCPUs (AMD EPYC).", "r²SCAN+SOC single point with band energies (28 atoms, 16 k-points, bands at 9 k-points): 27 s on 16 vCPUs (AMD EPYC).", "Together these used 28 vCPU-minutes."]}}